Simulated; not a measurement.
{"formula": "Cs4SrHg3F12", "space_group": "Im-3m", "property": "refractive index and optical absorption", "method": {"name": "r²SCAN by independent particles, moved to HSE06's gap, without excitons, local fields, phonons or spin–orbit coupling", "program": "dft", "known_error": "In our tests on 54 crystals with direct gaps over 1.2 eV, it missed the refractive index measured below the gap by 3% on average, while Abbe numbers were about a quarter too high, and absorption near the edge was often only half the measured."}, "notes": ["If p, d or f levels of Hg form a band edge, spin–orbit coupling mixes them, which can brighten a weak or forbidden transition, though not one that parity forbids.", "The onsets share the error of HSE06's gap. In our tests on 150 semiconductors to which it gave 1 to 4 eV, HSE06 missed the measured gap by 0.3 eV on average, and was up to about 1 eV too narrow in ionic ones.", "The remaining notes are on the crystal's structure and ground state.", "The gap of a halide in r²SCAN is typically 25 to 35% too narrow, by our tests.", "With spin–orbit coupling a gap in r²SCAN is usually too narrow, so it needn't be nearer the real one than the gap without."], "caution": "Some of these results are doubtful; see the notes after them.", "values": {"refractive_index_at_long_wavelengths": 1.61, "electronic_permittivity": 2.6, "refractive_index_at_589_nm": 1.63, "abbe_number": 40, "onset_of_direct_absorption_at_1_per_μm_eV": 4.84, "onset_above_band_gap_eV": 1.43, "onset_of_direct_absorption_at_10_per_μm_eV": 5.28, "direct_absorption_at_589_nm_per_μm": 0, "efficiency_of_an_ideal_solar_cell_0.5_μm_thick_by_direct_absorption_percent": 0.0}, "structure": {"cell": {"a": 9.258}, "sites": [["Cs", "8c", 0.25, 0.25, 0.25], ["Sr", "2a", 0, 0, 0], ["Hg", "6b", 0, 0.5, 0.5], ["F", "12d", 0.25, 0, 0.5], ["F", "12e", 0.2551, 0, 0]], "relaxed_in": "r²SCAN", "starting_structure": "a calculated one from the Alexandria database"}, "ground_state": {"method": "r²SCAN", "program": "dft", "energy_above_hull_meV_per_atom": 12, "magnetic_order": "none"}, "notes_on_the_results": {"notes": ["Every transition is moved up by 1.19 eV, which makes the least direct gap 3.41 eV, as in HSE06. That is also its band gap. The calculated cell is nearly 4 copies of a smaller one, whose bands it folds together, so the least direct gap here may be an indirect gap of that smaller cell.", "The transition across r²SCAN's least direct gap, at Γ in this cell's folded zone, is forbidden or nearly so: its Kane energy 2|p|²/m is under 0.01 eV. The first transition at that point whose mean Kane energy is 1 eV or more lies 2.14 eV higher.", "Direct absorption that is under 1 per μm, but can still matter in a thick piece, begins at the least direct gap of 3.41 eV.", "Up to 10 eV, the mean ε₂, smoothed by 0.1 eV, has peaks of 1.9 at 6.0 eV, 1.2 at 8.0 eV and 0.83 at 9.1 eV.", "Spin–orbit coupling, which is left out, narrows the band gap by 0.11 eV, and may move the onsets by as much."]}, "run_times": {"this_property": ["HSE06 single point with band energies (20 atoms, 3×3×3 k-mesh, bands at 2 k-points): 33 s on 16 vCPUs (Intel Xeon).", "r²SCAN single point with independent-particle optics (20 atoms, 4×4×4 k-mesh, 177 bands, k·p interpolation between the k-points): 76 s on 4 vCPUs (Intel Xeon).", "r²SCAN single point with independent-particle optics (20 atoms, 4×4×4 k-mesh, 1 k-point for the optics, 37 empty bands): 25 s on 4 vCPUs (Intel Xeon).", "Together these used 16 vCPU-minutes."]}}